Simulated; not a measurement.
{"formula": "YSi2", "space_group": "P6/mmm", "property": "dilute substitutional solute", "of": {"solute": "B", "on_the_site_of": "Si"}, "method": {"name": "r²SCAN supercell, relaxed in a fixed cell and corrected for its strain", "program": "dft", "known_error": "In pure non-magnetic metals, plain r²SCAN missed 22 measured heats of solution by 0.13 eV on average and up to 0.5, 32 changes of volume by 0.6 Å³ and up to 3.8, with transition metals' the worst, and 18 bindings with a vacancy by 0.07 eV and up to 0.2, and all three heats at saturation were 0.3 to 0.7 eV too high; no compound was checked."}, "notes": ["One atom of B took the place of one of Si in a supercell of 48 atoms that repeats every 10.7 Å, and the atoms were relaxed in the fixed cell.", "No site between the atoms was calculated, and B usually prefers one in a metal. Each relaxation kept its starting symmetry, so a lower form with less would have been missed. Zero-point motion and the entropy of vibrations are left out.", "Only the kinds of vacancy beside the solute were calculated, and the host's commonest may be another.", "The remaining notes are on the crystal's structure and ground state.", "A real form can lie above another if it is made at high pressure or temperature. DFT can also misrank two forms, as r²SCAN puts rutile above anatase, and hcp Co above bcc."], "structure": {"cell": {"a": 4.066, "c": 4.002}, "sites": [["Y", "1a", 0, 0, 0], ["Si", "2d", "1/3", "2/3", 0.5]], "relaxed_in": "r²SCAN", "starting_structure": "a calculated one from the Materials Project"}, "values": {"replaces": "Si", "heat_of_solution_from_its_element_eV": 0.13, "chemical_potential_of_the_replaced_atom_for_that_heat_from_its_element_eV": 0.0, "heat_of_solution_at_saturation_eV": 0.48, "change_of_volume_Å3_per_solute_atom": -10.1, "strongest_binding_with_a_neighbouring_vacancy_eV": -0.7, "that_vacancy_is_of": "Si"}, "ground_state": {"method": "r²SCAN", "program": "dft", "energy_above_hull_meV_per_atom": 96, "magnetic_order": "none"}, "notes_on_the_results": {"notes": ["Its heat of solution on Si is 0.13 eV, counted from α-rhombohedral B (space group R-3m). That is for the growth of the host that favours the solute most, with a chemical potential, counted from the element at 0 K, of 0.00 eV for Si, in equilibrium with solid Y₃Si₅ from our own calculations. At saturation the heat on Si is 0.48 eV, with chemical potentials, counted from the elements at 0 K, of −0.34 eV for B and 0.00 eV for Si, in equilibrium with solid Y₃Si₅ from our own calculations and solid YB₄ from the Materials Project. That heat depends on how stable solid Y₃Si₅ really is, for which only a predicted structure was used. The higher that is, the less dissolves there. The other elements' sites weren't calculated, and may be cheaper. The host lies 96 meV per atom above its competing phases, which set the chemical potentials. Its own atoms' are on average that much higher, and one element's may be several times that, which would shift the heats.", "Relaxing moves the nearest atoms: 3 Si by 0.20 to 0.43 Å inwards. By the cell's stress and the host's bulk modulus, each atom of B would shrink the crystal by 10.1 Å³, or 53% of a mean atom's volume. For the fixed cell's strain, 0.02 eV has been taken off its energy there. No moment was put on the solute.", "Its binding energy with a vacancy of Si at 2.35 Å is −0.70 eV, so they repel. There the B, which is on Si, moves 0.25 Å away from the empty site. That is counted from the solute and the vacancy in cells of their own, with every cell corrected for its strain.", "The remaining notes are on the crystal's structure and ground state.", "Another structure of this formula, one from the Materials Project in space group I4_1/amd, lies 17 meV per atom below the crystal."]}, "run_times": {"this_property": ["Choice of a supercell: 3 s on 16 vCPUs (AMD EPYC).", "r²SCAN single point, 3 runs (3 atoms, 3,072 k-points): 8 to 15 s each on 4 vCPUs (AMD EPYC), summing to 38 s.", "r²SCAN single point, 4 runs (192 k-points): from 92 s to 2.1 min (both of those: 48 atoms) on 16 vCPUs (AMD EPYC), summing to 6.9 min.", "r²SCAN relaxation in a fixed cell, 6 runs (16 k-points): from 20 s (48 atoms, 4 steps) to 39 s (47 atoms, 6 steps) on 16 vCPUs (AMD EPYC), summing to 2.9 min.", "Together these used 2.7 vCPU-hours.", "Its runs, timed or not, include those on the perfect crystal, but not any shared ones behind its elements' energies and its competing phases."]}}